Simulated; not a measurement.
{"formula": "Nb2Cr3Fe", "space_group": "R-3m", "property": "relaxed structure and formation energy", "method": {"name": "r²SCAN", "program": "dft", "known_error": "On magnetic metals in our tests, it missed measured formation enthalpies by 0.08 eV per atom and volumes by 2% on average. Its competing phases and elements may have used any of our builds. Put on one zero, their energies agreed within 0.13 meV per atom in nine of ten, but about one magnetic run in fifty ended in another state."}, "notes": ["A learned potential took the relaxation's first steps, and DFT finished it. No distortion of lower symmetry was looked for, except any that an order of spins or orbitals brings, so the crystal may be unstable against one.", "The hull is built from a list of measured and predicted phases of these elements, in the same method. Most of those were relaxed by a learned potential and then loosely by DFT, which in a few left the potential's cell as it was.", "In our tests the cohesive energies of 22 transition metals missed by 0.4 eV per atom on average, and a compound carries its elements' errors in proportion.", "The states at the Fermi level are averaged over about 0.1 eV.", "The formation energy is relative to bcc Nb, antiferromagnetic bcc Cr and ferromagnetic bcc Fe.", "Our list of phases has no other structure of this formula, so none was compared.", "r²SCAN puts the magnetic metals Cr, Fe and Co too low in energy beside many of their compounds, so one that has been made can seem unstable, most of all where that element is among its competing phases. In our tests, the formation energies of CoSb, Co₂P, Zr₂Co, HfCo₂, FeGe, FeSi and Cr₃Si lay about 0.1 to 0.2 eV per atom above measured ones, but those of Pt's alloys with Cr or Fe (CrPt₃, FePt, FePt₃ and Fe₃Pt) lay about as far below.", "r²SCAN can give a metal moments that are too large, or that the real one lacks, and can choose the wrong order."], "caution": "Some of these results are doubtful; see the notes after them.", "structure": {"cell": {"a": 4.811, "c": 12.348}, "sites": [["Nb", "6c", 0, 0, 0.3762], ["Cr", "9d", 0.5, 0, 0.5], ["Fe", "3a", 0, 0, 0]], "relaxed_in": "r²SCAN", "before_relaxation": {"source": "a calculated one from the Alexandria database", "space_group": "R-3m", "cell": {"a": 4.827, "c": 12.29}, "sites": [["Nb", "6c", 0, 0, 0.3756], ["Cr", "9d", 0.5, 0, 0.5], ["Fe", "3a", 0, 0, 0]]}}, "values": {"formation_energy_eV_per_atom": 0.123, "energy_above_hull_meV_per_atom": 133, "cohesive_energy_eV_per_atom": 4.54, "band_gap_eV": 0.0, "states_at_fermi_level_per_eV_per_atom": 0.75, "unenhanced_sommerfeld_coefficient_mJ_per_K2_per_mol_of_atoms": 1.77, "density_g_per_cm3": 8.0, "volume_Å3_per_atom": 13.75, "magnetic_order": "antiferromagnetic", "kind_of_order_is_decided_in_this_method": false, "net_moment_μB_per_formula_unit": 0.0, "dimensions_of_bonding": 3, "is_polar": false, "nearest_neighbours_Å": {"Cr–Cr": 2.41, "Cr–Fe": 2.48, "Nb–Fe": 2.83}, "neighbours": {"Nb": "3 Fe at 2.83 Å, 9 Cr (6 at 2.85 and 3 at 2.94 Å) and 4 Nb (3 at 2.97 and 1 at 3.06 Å)", "Cr": "4 Cr at 2.41 Å, 2 Fe at 2.48 Å and 6 Nb (4 at 2.85 and 2 at 2.94 Å) [icosahedron]", "Fe": "6 Cr at 2.48 Å and 6 Nb at 2.83 Å [icosahedron]"}, "lowest_mixture_of_other_formulas": [{"formula": "Cr", "share_of_atoms": 0.5}, {"formula": "Nb6Fe7", "space_group": "R-3m", "share_of_atoms": 0.309, "formation_energy_eV_per_atom": -0.033, "structure_is_from": "the Materials Project"}, {"formula": "Nb", "share_of_atoms": 0.191}], "energy_above_that_mixture_meV_per_atom": 133}, "notes_on_the_results": {"notes": ["The magnetic order is undecided, since the lowest states are too close to rank with confidence.", "In its magnetic order, a distortion strains the crystal by up to 1.1%, which is averaged out in the structure that is given."]}, "run_times": {"relaxation_and_ground_state": ["The learned potential PET-OMat, first guess at the structure, which DFT may not use (6 atoms): 9 s on 4 vCPUs (Intel Xeon).", "r²SCAN single point, 15 runs: from 8 s (6 atoms, 432 k-points, light settings) to 56 s (12 atoms, 196 k-points, spin-polarised, light settings) on 4 vCPUs (Intel Xeon), summing to 5.5 min.", "r²SCAN single point, 8 runs (12 atoms, spin-polarised): from 9 s to 70 s (both of those: 256 k-points, light settings) on 16 vCPUs (Intel Xeon), summing to 4.2 min.", "r²SCAN relaxation, 5 runs (spin-polarised): from 7 s (6 atoms, 448 k-points, 5 steps) to 44 s (6 atoms, 432 k-points, 18 steps) on 16 vCPUs, summing to 1.8 min.", "r²SCAN single point with band energies (12 atoms, 500 k-points, bands at 392 k-points, spin-polarised): 55 s on 16 vCPUs (Intel Xeon).", "Together these used 2.2 vCPU-hours."]}}